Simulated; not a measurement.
{"formula": "C6H10O3N2·H2O", "space_group": "P1", "property": "band gap", "method": {"name": "HSE06, without phonons or spin–orbit coupling, but for the values that name the coupling", "program": "dft", "known_error": "In our tests on crystals of molecules or rare-gas atoms, HSE06's gap was 2 to 4.6 eV narrower than our G₀W₀'s and 3.8 narrower than one measured band gap, though 0.3 above one edge of absorption."}, "notes": ["Coordinates of k are in the reciprocal axes of the conventional cell."], "values": {"band_gap_eV": 5.95, "gap_type": "indirect", "valence_top_at": "zone-boundary point k = (0, 0.5, −0.5)", "conduction_bottom_at": "zone-boundary point k = (0, 0, 0.5)", "least_direct_gap_eV": 6.21, "least_direct_gap_at": "Γ", "band_gap_with_spin_orbit_eV": 5.95}, "structure": {"cell": {"a": 4.636, "b": 5.076, "c": 8.139, "alpha": 94.98, "beta": 91.7, "gamma": 100.89}, "sites": [["C", "1a", 0, 0, 0], ["C", "1a", 0.0434, 0.359, 0.8015], ["C", "1a", 0.5321, 0.0328, 0.6296], ["C", "1a", 0.6814, 0.2904, 0.5637], ["C", "1a", 0.7551, 0.2333, 0.3829], ["C", "1a", 0.838, 0.1554, 0.8899], ["H", "1a", 0.0797, 0.5789, 0.6062], ["H", "1a", 0.1376, 0.887, 0.9279], ["H", "1a", 0.1375, 0.1359, 0.0943], ["H", "1a", 0.2238, 0.6016, 0.2555], ["H", "1a", 0.3496, 0.562, 0.0822], ["H", "1a", 0.5298, 0.7942, 0.8128], ["H", "1a", 0.5234, 0.4267, 0.5664], ["H", "1a", 0.5582, 0.1206, 0.3139], ["H", "1a", 0.7093, 0.2751, 0.9674], ["H", "1a", 0.6949, 0.5498, 0.2748], ["H", "1a", 0.8415, 0.8604, 0.0628], ["H", "1a", 0.9245, 0.1092, 0.3787], ["O", "1a", 0.2881, 0.4707, 0.8672], ["O", "1a", 0.3232, 0.886, 0.5487], ["O", "1a", 0.4051, 0.6393, 0.1955], ["O", "1a", 0.8661, 0.478, 0.3159], ["N", "1a", 0.639, 0.9696, 0.7723], ["N", "1a", 0.9496, 0.4217, 0.6572]], "relaxed_in": "r²SCAN+rVV10", "starting_structure": "a measured one from the Crystallography Open Database"}, "ground_state": {"method": "r²SCAN+rVV10", "program": "dft", "energy_above_hull_meV_per_atom": 129, "band_gap_eV": 4.72, "magnetic_order": "none"}, "notes_on_the_results": {"notes": ["Spin–orbit coupling doesn't change the gap in r²SCAN on this structure, and so is taken not to change HSE06's.", "The remaining notes are on the crystal's structure and ground state.", "Its volume ends 8% smaller than in the measured structure from which it began. The calculation leaves out thermal and zero-point expansion.", "Another structure of this formula, a measured one (COD 2010804) in space group P2_1, made of separate C₆H₁₂O₄N₂ molecules, lies 6 meV per atom below the crystal."]}, "run_times": {"this_property": ["HSE06 single point with band energies (24 atoms, 32 k-points, bands at 4 k-points): 22 s on 16 vCPUs (Intel Xeon).", "r²SCAN single point (24 atoms, 60 k-points): 20 s on 4 vCPUs (Intel Xeon).", "r²SCAN single point (24 atoms, 216 k-points): 22 s on 16 vCPUs (Intel Xeon).", "r²SCAN single point with band energies, 2 runs (24 atoms, 60 k-points): 8 s (bands at 178 k-points) and 12 s (bands at 44 k-points) on 16 vCPUs.", "r²SCAN+SOC single point with band energies (24 atoms, 60 k-points, with a search for the band edges over many further k-points): 53 s on 16 vCPUs (Intel Xeon).", "Together these used 33 vCPU-minutes.", "Of these, the runs added for a study of the band edges with spin–orbit coupling (methods run: r²SCAN, r²SCAN+SOC) used 27 vCPU-minutes.", "A calculation may also rest on runs that weren't added for it."]}}